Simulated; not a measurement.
{"formula": "C24H26N4O14Zn", "space_group": "P-1", "property": "effective masses", "method": {"name": "r²SCAN+rVV10 without spin–orbit coupling or phonons, as the bare bands' conductivity masses, averaged over each edge's carriers at 300 K", "program": "The DFT code and BoltzTraP2 26.3.1"}, "notes": ["A carrier's mass is the harmonic mean over directions.", "The distance to the next band is the least at one k-point, among the states within 0.1 eV of the edge.", "A density-of-states mass gives the effective density of states at 300 K, and can lie under the conductivity mass where a band isn't parabolic.", "Values are capped at 50 mₑ. A heavier mass is only rough, and the interpolation's noise can make it far too light.", "Coordinates of k are in the reciprocal axes of the conventional cell."], "caution": "Some of these results are doubtful; see the notes after them.", "values": {"electron_mass_mₑ": 20, "electron_masses_by_direction_mₑ": {"along [110]": 7.1, "at 2° from [1−10]": "over 50", "normal to the ab plane": "over 50"}, "electron_density_of_states_mass_mₑ": 13, "effective_density_of_conduction_states_at_300_K_per_cm3": 1.2e+21, "conduction_bottom_at": "zone-boundary point k = (0.5, 0, −0.5)", "distance_to_the_next_conduction_band_eV": 0.05, "hole_mass_mₑ": "over 50", "hole_masses_by_direction_mₑ": {"at 4° from b": 40, "at 14° from c": "over 50", "at 12° from the normal to the bc plane": "over 50"}, "hole_density_of_states_mass_mₑ": 16, "effective_density_of_valence_states_at_300_K_per_cm3": 1.5e+21, "valence_top_at": "zone-boundary point k = (0.5, −0.5, 0)", "distance_to_the_next_valence_band_eV": 0.34}, "structure": {"cell": {"a": 6.929, "b": 6.658, "c": 15.133, "alpha": 98.99, "beta": 91.06, "gamma": 113.67}, "sites": [["N", "2i", 0.1062, 0.2859, 0.8546], ["N", "2i", 0.488, 0.7603, 0.5202], ["H", "2i", 0.0866, 0.7036, 0.5102], ["H", "2i", 0.1363, 0.3154, 0.361], ["H", "2i", 0.1724, 0.8064, 0.3411], ["H", "2i", 0.2045, 0.7708, 0.1742], ["H", "2i", 0.179, 0.2371, 0.6026], ["H", "2i", 0.2491, 0.5567, 0.0011], ["H", "2i", 0.3052, 0.8093, 0.036], ["H", "2i", 0.3003, 0.2071, 0.1155], ["H", "2i", 0.4006, 0.8351, 0.8222], ["H", "2i", 0.4277, 0.1938, 0.0272], ["H", "2i", 0.4207, 0.3458, 0.8786], ["H", "2i", 0.3841, 0.1825, 0.3063], ["H", "2i", 0.4828, 0.3296, 0.7154], ["Zn", "1a", 0, 0, 0], ["C", "2i", 0.013, 0.2359, 0.185], ["C", "2i", 0.0371, 0.7739, 0.2953], ["C", "2i", 0.0291, 0.7181, 0.6502], ["C", "2i", 0.0602, 0.7558, 0.2044], ["C", "2i", 0.1194, 0.7583, 0.7378], ["C", "2i", 0.1512, 0.7262, 0.5785], ["C", "2i", 0.1575, 0.2523, 0.6736], ["C", "2i", 0.2986, 0.3166, 0.8264], ["C", "2i", 0.3324, 0.8013, 0.7536], ["C", "2i", 0.3267, 0.3014, 0.736], ["C", "2i", 0.3615, 0.7621, 0.5958], ["C", "2i", 0.4541, 0.7972, 0.6823], ["O", "2i", 0.0883, 0.8478, 0.8918], ["O", "2i", 0.0793, 0.2964, 0.9412], ["O", "2i", 0.2093, 0.308, 0.2022], ["O", "2i", 0.3078, 0.1077, 0.0602], ["O", "2i", 0.3638, 0.6978, 0.0304], ["O", "2i", 0.3338, 0.2321, 0.4652], ["O", "2i", 0.4114, 0.7507, 0.4449]], "relaxed_in": "r²SCAN+rVV10", "starting_structure": "a measured one from the Crystallography Open Database"}, "ground_state": {"method": "r²SCAN+rVV10", "program": "dft", "energy_above_hull_meV_per_atom": 317, "magnetic_order": "none"}, "notes_on_the_results": {"notes": ["Electrons, whose edge lies at the zone-boundary point k = (0.5, 0, −0.5): 7.12 mₑ along [110], 130 at 2° from [1−10] and 2800 normal to the ab plane, with a harmonic mean of 20.2. Their density-of-states mass, with all bands and valleys, is 13.1 mₑ. At the edge's own wavevector, the next band lies 0.27 eV higher. Among the states within 0.1 eV of the edge, that vertical distance falls to about 0.05 eV.", "Holes, whose edge lies at the zone-boundary point k = (0.5, −0.5, 0): 39.9 mₑ at 4° from b, 210 at 14° from c and 540 at 12° from the normal to the bc plane, with a harmonic mean of 95. Their density-of-states mass, with all bands and valleys, is 15.5 mₑ. At the edge's own wavevector, the next band lies 0.40 eV lower. Among the states within 0.1 eV of the edge, that vertical distance falls to about 0.34 eV.", "HSE06 puts the valence top at zone-boundary point k = (0, 0.5, 0), so the holes' masses may differ from these.", "The remaining notes are on the crystal's structure and ground state.", "Its volume ends 8% smaller and its cell's b ends 8% shorter than in the measured structure from which it began. The calculation leaves out thermal and zero-point expansion.", "In our tests on crystals of molecules, so narrow a gap in r²SCAN+rVV10 was typically 25 to 40% narrower than HSE06's, which may itself be too narrow."], "on_the_method": {"known_error": "We have no test on crystals of molecules or on bands as narrow as its electrons' and holes', whose masses depend strongly on the functional, and whose real carriers often hop as small polarons."}}, "run_times": {"this_property": ["r²SCAN+rVV10 single point with band energies, 5 runs (69 atoms, 18 k-points): from 8 s (bands at 2 k-points) to 2.7 min (bands at 320 k-points) on 16 vCPUs, summing to 5.3 min.", "BoltzTraP2, band interpolation and Boltzmann transport (69 atoms, 5 bands, 136 irreducible k-points): 2 s on 4 vCPUs (AMD EPYC).", "Together these used 85 vCPU-minutes."]}}